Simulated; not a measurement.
{"formula": "GdBr2F", "space_group": "P6_3/mmc", "property": "Mössbauer parameters", "of": {"nucleus": "155Gd"}, "method": {"name": "r²SCAN+rVV10", "program": "dft", "known_error": "In our tests its isomer shifts missed 17 measured ones by 0.02 mm/s on average, of a range of 0.7."}, "notes": ["The parameters are for atoms at rest. Velocities are for the γ ray of 86.5 keV. The coupling is eQVzz, for the ground level's tabulated quadrupole moment Q of +1270 mb (Stone, IAEA, INDC(NDS)-0833, 2021).", "The isomer shift is against a source in SmPd₃, from the density at the nucleus by a straight line that is fitted to the measured shifts of 17 sites. Thirteen of those sites are in closely related silicides, and none is in an oxide. In our tests on three metals, Vzz was 0.4 to 1.6 times the measured one.", "Spin–orbit coupling is left out, which can move the gradients at and beside Gd. In our tests it moved some heavy elements' by next to nothing, and Bi's in Bi₂Se₃ by over half.", "The gradients are those of the magnetic state, whose order, uneven filling of the orbitals or slight distortion can give a site a gradient or an asymmetry that the structure's symmetry forbids.", "The remaining notes are on the crystal's structure and ground state.", "The gap of a halide in r²SCAN+rVV10 is typically 25 to 35% too narrow, by our tests.", "r²SCAN+rVV10 can choose the wrong magnetic order, or give one to a crystal that really has none."], "caution": "The crystal's structure or ground state is in some doubt; see the notes after the results.", "structure": {"cell": {"a": 4.011, "c": 13.957}, "sites": [["Gd", "2b", 0, 0, 0.25], ["Br", "4f", "1/3", "2/3", 0.6117], ["F", "2c", "1/3", "2/3", 0.25]], "relaxed_in": "r²SCAN+rVV10", "starting_structure": "a guess, made by putting other elements into another crystal's structure, and relaxing or resizing it with learned potentials"}, "values": {"sites": {"Gd": {"isomer_shift_mm_per_s": 0.62, "quadrupole_coupling_mm_per_s": 6.88, "Vzz_1e21_V_per_m2": 15.6, "asymmetry": 0, "Vzz_axis": "along c"}}}, "ground_state": {"method": "r²SCAN+rVV10", "program": "dft", "energy_above_hull_meV_per_atom": 0, "magnetic_order": "ferromagnetic", "kind_of_order_is_decided_in_this_method": false}, "notes_on_the_results": {"notes": ["No hyperfine field is given, since in our tests at Eu and Gd its contact part was 3 to 8 times the whole measured field.", "The remaining notes are on the crystal's structure and ground state.", "The magnetic order is undecided, since the lowest states are too close to rank with confidence."]}, "run_times": {"this_property": ["r²SCAN+rVV10 single point with electric field gradients (8 atoms, 243 k-points, spin-polarised): 71 s on 4 vCPUs (Intel Xeon)."]}}